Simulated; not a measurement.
{"formula": "ZrTeSe2", "space_group": "P2_1/m", "property": "one free layer's structure and bands, and the energy to peel it off the crystal", "method": {"name": "r²SCAN+rVV10, with HSE06 for the gap that is marked so", "program": "dft", "known_error": "In our tests its exfoliation energies lay within the wide scatter of measurements for three crystals and 35% under the one measurement for a fourth, the gaps of 11 monolayers were on average a fifth narrower than tunnelling spectra give on a substrate (which itself narrows them), and the ionisation energies of three dichalcogenides were within 0.15 eV of the usual values on a substrate, so that with the narrow gaps their affinities came out 0.4 to 0.6 eV too large, while wide-gap BN's ionisation energy was 1.5 eV too small. Those tests were all without HSE06."}, "notes": ["X lies along the layer's a, and Y along its b.", "The layer's other figures leave out spin–orbit coupling.", "The shortest contact between the crystal's layers is Te–Se.", "The layer was relaxed with about 14 Å of vacuum between its images, keeping its symmetry, and wasn't tested for distortions or unstable vibrations. Its cell is converged to about 0.3% by its stress, with any steps made between relaxations in fixed cells.", "The space group and the ground state are the bulk crystal's, as are the sizes of the errors in the later notes, though their warnings about the method hold for the layer too."], "caution": "Some of these results are doubtful; see the notes after them.", "structure": {"free_layer": {"layer_group_in_its_standard_setting": "p2_1/m11", "cell": {"a": 3.852, "b": 5.464, "gamma": 90.0}, "columns": ["element", "x", "y", "height_Å"], "atoms": [["Zr", 0.75, 0.2495, -1.474], ["Zr", 0.25, 0.7505, 1.474], ["Te", 0.25, 0.4705, -3.433], ["Te", 0.75, 0.5295, 3.433], ["Se", 0.25, 0.0103, -2.929], ["Se", 0.75, 0.7461, -0.474], ["Se", 0.25, 0.2539, 0.474], ["Se", 0.75, 0.9897, 2.929]], "relaxed_in": "r²SCAN+rVV10"}, "bulk_crystal": {"cell": {"a": 5.464, "b": 3.852, "c": 9.927, "beta": 99.87}, "sites": [["Zr", "2e", 0.2025, 0.25, 0.3494], ["Te", "2e", 0.6365, 0.25, 0.8499], ["Se", "2e", 0.0823, 0.25, 0.7999], ["Se", "2e", 0.731, 0.25, 0.4512]], "relaxed_in": "r²SCAN+rVV10", "starting_structure": "a calculated one from the Open Quantum Materials Database"}}, "values": {"exfoliation_energy_meV_per_Å2": 21.7, "exfoliation_energy_meV_per_atom": 57, "layer_band_gap_eV": 0.16, "layer_gap_is_direct": null, "layer_least_direct_gap_eV": 0.22, "layer_least_direct_gap_at": "Y", "layer_band_gap_hse06_eV": 0.55, "layer_band_gap_with_spin_orbit_eV": 0.21, "layer_ionisation_energy_eV": 5.12, "layer_electron_affinity_eV": 4.95, "layer_magnetic_order": "none", "layer_thickness_between_outermost_nuclei_Å": 6.87, "layer_strain_when_freed_percent": 0.0, "layer_spacing_in_the_crystal_Å": 9.78, "shortest_contact_between_layers_Å": 4.04}, "ground_state": {"method": "r²SCAN+rVV10", "program": "dft", "energy_above_hull_meV_per_atom": 46, "magnetic_order": "none"}, "notes_on_the_results": {"notes": ["The layer's gap comes out indirect, with its valence top at a point 0.4 of the way from Γ to Y and its conduction bottom at Y, but by under 0.1 eV, too little for the method to settle.", "In HSE06, by the DFT code, at the same positions and without spin–orbit coupling, the layer's gap is 0.55 eV, direct or nearly so. The crystal's gap in HSE06 is 0.32 eV.", "In the DFT code's r²SCAN+rVV10, the layer's gap is 0.21 eV with spin–orbit coupling and 0.16 eV without. The gaps alone don't show whether it has inverted the bands.", "The remaining notes are on the crystal's structure and ground state.", "The ground state's bands, in r²SCAN+rVV10, touch or overlap only slightly, and that functional can close a real gap."]}, "run_times": {"this_property": ["r²SCAN+rVV10 single point, 6 runs (8 atoms): from 11 s (150 k-points, cell with vacuum) to 30 s (1,050 k-points) on 16 vCPUs (AMD EPYC), summing to 1.9 min.", "r²SCAN+rVV10 single point, 2 runs (8 atoms): 9 s (30 k-points) and 15 s (48 k-points, cell with vacuum) on 4 vCPUs (AMD EPYC).", "r²SCAN+rVV10 relaxation in a fixed cell, 3 runs (8 atoms, 150 k-points, cell with vacuum): from 14 s (4 steps) to 16 s (5 steps) on 16 vCPUs (AMD EPYC), summing to 46 s.", "r²SCAN+rVV10 single point with band energies, 3 runs (8 atoms, 48 k-points, cell with vacuum): from 10 s (bands at 35 k-points) to 14 s (bands at 83 k-points) on 16 vCPUs (AMD EPYC), summing to 36 s.", "r²SCAN+rVV10 single point with band energies (8 atoms, 48 k-points, bands at 24 k-points, cell with vacuum): 21 s on 4 vCPUs (AMD EPYC).", "HSE06 single point with band energies, 36 runs (8 atoms, 42 k-points): from 24 s (bands at 7 k-points) to 38 s (bands at 14 k-points) on 32 vCPUs (AMD EPYC), summing to 18 min.", "HSE06 single point with band energies, 3 runs (8 atoms, 80 k-points): from 25 s (bands at 11 k-points) to 27 s (bands at 3 k-points) on 16 vCPUs (AMD EPYC), summing to 78 s.", "r²SCAN+rVV10+SOC single point with band energies, 2 runs (8 atoms, 30 k-points): 17 s (bands at 15 k-points) and 22 s (with a search for the band edges over many further k-points) on 16 vCPUs (AMD EPYC).", "Together these used 11 vCPU-hours."]}}